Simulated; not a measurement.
{"formula": "SnIrS3", "space_group": "P2_1/m", "property": "Mössbauer parameters", "of": {"nucleus": "193Ir"}, "method": {"name": "r²SCAN+rVV10", "program": "dft", "known_error": "These runs use's own PAW data, which differ from the ground state's."}, "notes": ["Spin–orbit coupling is left out, which can move the gradients at and beside Sn and Ir. In our tests it moved some heavy elements' by next to nothing, and Bi's in Bi₂Se₃ by over half."], "structure": {"cell": {"a": 6.396, "b": 3.649, "c": 8.635, "beta": 91.84}, "sites": [["Sn", "2e", 0.0813, 0.25, 0.2036], ["Ir", "2e", 0.4193, 0.25, 0.8257], ["S", "2e", 0.1149, 0.25, 0.6598], ["S", "2e", 0.4474, 0.25, 0.3202], ["S", "2e", 0.6986, 0.25, 0.0176]], "relaxed_in": "r²SCAN+rVV10", "starting_structure": "a calculated one from the Alexandria database"}, "values": {"sites": {"Ir": {"isomer_shift_mm_per_s": -0.68, "quadrupole_splitting_mm_per_s": 1.55, "Vzz_1e21_V_per_m2": 9.94, "asymmetry": 0.29, "Vzz_axis": "at 47° to its shortest bond (to S)"}}}, "ground_state": {"method": "r²SCAN+rVV10", "program": "dft", "energy_above_hull_meV_per_atom": 120, "magnetic_order": "none"}, "notes_on_the_results": {"notes": ["The parameters are for atoms at rest. Velocities are for the γ ray of 73 keV. The splitting has the sign of eQVzz, for the ground level's tabulated quadrupole moment Q of +751 mb (Stone, IAEA, INDC(NDS)-0833, 2021).", "By Löwdin's projections in the DFT code, Ir's d orbitals hold 7.84 electrons, and dxy + dx²−y² − (dxz + dyz)/2 − dz² is −0.02, with z along the axis of Vzz. These counts move charge from anions to cations, so they compare only between sites with like neighbours, and to about 0.03 electron. A positive imbalance makes Vzz more positive, but uneven p orbitals, which aren't counted, often outweigh it.", "The isomer shift is against Ir metal, from the density at the nucleus by a straight line that is fitted to the measured shifts of 7 sites. So few sites make the known error itself unsure, and five of them are complex ions, which we calculated in salts of our own choice."]}, "run_times": {"this_property": ["r²SCAN+rVV10 single point with electric field gradients (10 atoms, 2,016 k-points): 25 s on 16 vCPUs (Intel Xeon).", "r²SCAN+rVV10 single point with electric field gradients on a coarser k-mesh as a check (10 atoms, 900 k-points): 2.3 min on 4 vCPUs (Intel Xeon).", "r²SCAN+rVV10 single point (10 atoms, 432 k-points): 14 s on 16 vCPUs (AMD EPYC).", "Together these used 20 vCPU-minutes."]}}